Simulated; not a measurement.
{"fragment": "SiH2F", "formula": "SiH2F", "face": "C54-TiSi₂(131)", "about": "Part of a network of reactions for the thermal atomic layer deposition of TiSi2 on itself. The slab was cut from the crystal at rev-vdW-DF2's lattice (a = 4.805, b = 8.267, c = 8.541 Å), and is 7.5 Å thick, with its lowest 50% of atoms held and Si and Ti outermost. In rev-vdW-DF2 its surface energy is 10% above that of the lowest face that was tried, (111), at chemical potentials midway between those of the film's equilibria with its two neighbouring solids. In rev-vdW-DF2's tests of this slab with Cl, CO and an adatom, a finer k-mesh than the energies' moved an energy of adsorption by up to 0.01 eV (0.8%), a wider cell (where the site was the same) by 0.008 eV (0.5%), and more held layers by 0.01 eV (0.7%), where the percentages are of those energies' mean size. By rev-vdW-DF2's static energies this ending would take up more Si even at the film's Si-poor limit, so a lone fragment here binds to a face that would probably be partly covered. The film is taken to be this form of the crystal, though it may grow in another, or be amorphous.", "method": "Plane-wave PAW DFT. rev-vdW-DF2 made the structures and vibrations, from starts that learned potentials proposed, and r²SCAN+rVV10, optB88-vdW and RPBE are single points on those structures. optB88-vdW is close kin to rev-vdW-DF2, so their agreement shows little, and RPBE has no dispersion, so it binds large fragments too weakly. A star marks what is adsorbed. Each fragment is alone in its cell on a clean face, where a film that grows is crowded and rough. Energies are electronic, with no zero-point energy unless they say so. The slab is Ti24Si48, with its lowest 36 atoms held, in a cell of 1.11 nm² by 25 Å, with a dipole correction. Its k-mesh is 2×2 shifted for structures and 3×3 shifted for energies, which are extrapolated from a Gaussian smearing of 0.2 eV. Each energy had a search for lower electronic states. rev-vdW-DF2's also tested for a magnet, and the other methods have spin only where it found one. Free molecules and solids were relaxed in rev-vdW-DF2 too, in cells and meshes of their own, and each method has one cutoff for them and the slab. Atoms count as bonded within 1.22 times the sum of their covalent radii plus 0.1 Å, and hollows of different stacking aren't told apart. Wavenumbers are with the slab held still, so by the reduced mass the stretch of a bond to one of its atoms is too low, by up to about half where that atom is much the lighter.", "search": "The learned potential PET-MAD relaxed 40 starts, which were made by docking it at random sites. It then tried 16 changes to the lowest. Another learned potential relaxed 96 more starts. DFT relaxed 4 of the proposed structures.", "known_errors": ["Against 9 binding energies of H, O and small molecules on Ru, Rh and Ir, derived from measurements, the mean absolute error was 0.33 eV (29% of the mean size) in rev-vdW-DF2, 0.49 (43%) in r²SCAN+rVV10, 0.33 (29%) in optB88-vdW and 0.29 (25%) in RPBE. In rev-vdW-DF2, all of them were too strong. RPBE's error is mostly that of NH₃ and two alkanes, which it binds too weakly or not at all. In rev-vdW-DF2, 7 differences between them of over 0.2 eV (0.61 on average) were 25% off, and 100% had the right sign. So rev-vdW-DF2 missed our pass mark (0.2 eV and 25%, with differences under 50% off and 85% right in sign). Trends between faces are barely tested. No measured case had a halogen, a precursor or a large ligand, or was on Mo or a compound.", "A random 75 early fragments were searched again, about three times as hard and from another seed. In rev-vdW-DF2 that found a state over 0.1 eV lower (3% of a mean formation energy) in 6 of them, by at most 0.8 eV. The larger ones among them had had about 50 to 65 starts on PET-MAD, where later ones have 112."], "first_starts_that_became_something_else_on_PET-MAD": {"SiHF* + H*": 2, "SiH2* + F*": 1}, "formation_energy_eV": {"reaction": "HF(g) + SiH4(g) → SiH2F* + 1.5 H2(g)", "rev-vdW-DF2": -2.69, "r²SCAN+rVV10": -2.9, "optB88-vdW": -2.62, "RPBE": -2.03, "range": "0.87 eV, 34% of their mean size (0.28 eV without RPBE)", "signs": "agree"}, "in_rev-vdW-DF2": {"bonded": "Si to 3 Si and 2 Ti; H to 1 Ti (×2)", "bonds_to_the_slab_Å": {"Si2–Si(s)": [2.48, 2.5, 2.61], "Si2–Ti(s)": [2.72, 2.76], "H3–Ti(s)": [1.96], "H4–Ti(s)": [1.92]}, "own_bonds_Å": {"F1–Si2": 1.63, "Si2–H3": 1.64, "Si2–H4": 1.65}, "bader_charge_e": -0.45, "bader_charges_e": {"F1": -0.86, "Si2": 1.66, "H3": -0.64, "H4": -0.61}, "work_function_eV": {"clean": 4.38, "with_it": 4.9}, "d_band_centre_of_the_bonded_atoms_when_clean_eV": 0.95, "largest_move_of_a_slab_atom_Å": 0.23, "wavenumbers_cm-1": "111 137 195 246 270 611 636 782 1124 1271 1343 1386", "poses_and_their_eV_above_it_on_the_structures_mesh": [["Si to 3 Si and 2 Ti; H to 1 Ti (×2)", 0.0], ["F to 1 Ti; Si to 3 Si and 2 Ti; H to 1 Ti", 0.03], ["F to 1 Ti; Si to 3 Si and 2 Ti; H to 1 Ti", 0.06], ["F to 1 Ti; Si to 1 Si and 2 Ti; H to 1 Ti", 0.42]], "structure_Å": "F1 0.00 0.00 2.63; Si2 0.60 -0.56 1.21; H3 2.17 -0.46 1.66; H4 0.27 -2.12 1.65; Si(s) 1.57 -1.64 -0.81; Si(s) -1.31 -0.37 -0.55; Si(s) 0.43 1.54 -0.10; Ti(s) 2.94 0.33 0.04; Ti(s) -0.54 -2.73 0.02"}, "run_times": ["a search for a fragment's poses with the learned potential PET-MAD (76 atoms): 145 s on 16 vCPUs (AMD EPYC).", "relaxations with a learned potential, and not DFT (76 atoms): 13 s on one shared H100.", "rev-vdW-DF2 relaxation of a slab, 5 runs (72 to 76 atoms): 31 to 145 s each on 16 vCPUs (AMD EPYC, Intel Xeon).", "rev-vdW-DF2 single point on a slab, with a search for lower electronic states, 4 runs (72 to 76 atoms): 14 to 344 s each on 16 vCPUs (AMD EPYC, Intel Xeon).", "r²SCAN+rVV10 single point on a slab, with a search for lower electronic states, 2 runs (72 to 76 atoms): 89 to 104 s each on 16 vCPUs (AMD EPYC).", "optB88-vdW single point on a slab, with a search for lower electronic states, 2 runs (72 to 76 atoms): 31 to 72 s each on 16 vCPUs (AMD EPYC).", "RPBE single point on a slab, with a search for lower electronic states, 2 runs (72 to 76 atoms): 40 to 96 s each on 16 vCPUs (Intel Xeon).", "rev-vdW-DF2 force constants of an adsorbate by finite differences in the DFT code (76 atoms): 805 s on 16 vCPUs (Intel Xeon)."]}